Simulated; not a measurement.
{"formula": "Cu2GaAlO4", "space_group": "P-3m1", "property": "Seebeck coefficient against doping and temperature", "of": {"carriers": "holes"}, "method": {"name": "Boltzmann equation at a constant relaxation time, on r²SCAN's bands with spin–orbit coupling", "program": "The DFT code and BoltzTraP2 26.3.1", "known_error": "In our only tests with gaps over 1 eV in r²SCAN, on three oxides and TiCoSb, whose gaps reach 2.2 eV, it fell short of all 14 measured coefficients, typically by a third. Our checks add no k-points between the lines that a note describes, so a value can occasionally be off by several times what they show, above all where many bands cross near an edge, as in a supercell."}, "notes": ["Each mass is that of one parabolic band with as many holes and the same conductivity or Seebeck coefficient.", "The values without an axis are for grains of all orientations side by side.", "While one sign of carrier conducts, the coefficient depends on how the relaxation time changes with energy, and not on its length. The second set of values has scattering in proportion to the density of states, which in doped crystals missed measurements by more, nearly always falling short, and sometimes had the wrong sign.", "Doping only moves the Fermi level in the static crystal's bands, which is crude at 10²¹ per cm³. Phonon drag and polarons are left out, and whether the crystal can be so doped or so heated isn't calculated.", "The remaining notes are on the crystal's structure and ground state.", "r²SCAN binds monovalent Cu in oxides too weakly against divalent Cu and the metal, by about 0.1 eV for each Cu atom in our test against measurement. So it makes Cu₂O unstable against CuO and Cu, though the real one is stable.", "r²SCAN puts Cu's and Ag's filled d levels too high, so such a compound's gap is typically 0.8 to 1.5 eV too narrow, and can close."], "caution": "Some of these results are doubtful; see the notes after them.", "structure": {"cell": {"a": 2.905, "c": 11.375}, "sites": [["Cu", "2d", "1/3", "2/3", 0.2534], ["Ga", "1a", 0, 0, 0], ["Al", "1b", 0, 0, 0.5], ["O", "2d", "1/3", "2/3", 0.0905], ["O", "2d", "1/3", "2/3", 0.4167]], "relaxed_in": "r²SCAN", "starting_structure": "a calculated one from the Open Quantum Materials Database"}, "values": {"net_doping_per_cm3": [1e+18, 1e+19, 1e+20, 1e+21], "seebeck_coefficient_microvolt_per_K": {"300 K": [852, 654, 455, 253], "600 K": [886, 688, 489, 288], "900 K": [900, 702, 504, 303]}, "seebeck_coefficient_with_scattering_by_density_of_states_microvolt_per_K": {"300 K": [877, 678, 480, 276], "600 K": [919, 721, 522, 321], "900 K": [909, 741, 543, 342]}, "seebeck_coefficient_by_axis_microvolt_per_K": {"a": {"300 K": [853, 655, 456, 254], "600 K": [888, 689, 490, 290], "900 K": [903, 705, 506, 305]}, "c": {"300 K": [847, 648, 450, 249], "600 K": [869, 671, 472, 270], "900 K": [872, 678, 479, 277]}}, "conductivity_over_relaxation_time_1e18_per_ohm_m_s": {"300 K": [0.0086, 0.087, 0.87, 8.9], "600 K": [0.01, 0.1, 1.0, 10], "900 K": [0.011, 0.11, 1.1, 11]}, "conductivity_over_relaxation_time_by_axis_1e18_per_ohm_m_s": {"a": {"300 K": [0.012, 0.12, 1.2, 12], "600 K": [0.014, 0.14, 1.4, 14], "900 K": [0.015, 0.15, 1.5, 15]}, "c": {"300 K": [0.0026, 0.026, 0.26, 2.6], "600 K": [0.0028, 0.028, 0.28, 2.8], "900 K": [0.0027, 0.027, 0.27, 2.7]}}, "undoped_seebeck_coefficient_microvolt_per_K": {"900 K": -509}, "undoped_seebeck_coefficient_with_scattering_by_density_of_states_microvolt_per_K": {"900 K": -897}, "undoped_seebeck_coefficient_by_axis_microvolt_per_K": {"a": {"900 K": -311}, "c": {"900 K": -858}}, "undoped_conductivity_over_relaxation_time_1e18_per_ohm_m_s": {"900 K": 0.00053}, "undoped_conductivity_over_relaxation_time_by_axis_1e18_per_ohm_m_s": {"a": {"900 K": 0.00051}, "c": {"900 K": 0.00058}}, "undoped_carriers_of_each_sign_per_cm3": {"900 K": 9900000000000000.0}, "fermi_level_below_the_valence_band_top_eV": {"300 K": [-0.2, -0.14, -0.08, -0.02], "600 K": [-0.43, -0.31, -0.19, -0.07], "900 K": [-0.67, -0.49, -0.31, -0.13]}, "conductivity_mass_in_electron_masses": {"300 K": [3.3, 3.3, 3.2, 3.1], "600 K": [2.8, 2.8, 2.8, 2.7], "900 K": [2.6, 2.6, 2.6, 2.6]}, "seebeck_mass_in_electron_masses": {"300 K": [16, 16, 16, 15], "600 K": [10, 10, 10, 10], "900 K": [7.8, 7.8, 7.8, 7.5]}, "highest_power_factor_over_relaxation_time_1e10_W_per_m_K2_s": {"300 K": 57, "600 K": 86, "900 K": 100}, "doping_at_that_power_factor_per_cm3": {"300 K": 1e+21, "600 K": 1e+21, "900 K": 1e+21}, "seebeck_coefficient_at_that_power_factor_microvolt_per_K": {"300 K": 253, "600 K": 288, "900 K": 303}, "gap_of_these_bands_eV": 1.71}, "ground_state": {"method": "r²SCAN", "program": "dft", "energy_above_hull_meV_per_atom": 10, "magnetic_order": "none"}, "notes_on_the_results": {"notes": ["The bands have a gap of 1.71 eV, against a gap of 1.72 eV without spin–orbit coupling.", "Within 0.3 eV of their top, the valence bands have maxima at H (one valley) and at H (2 valleys). Valleys with a barrier of under 15 meV between them count as one. Where two bands cross, the interpolation can make the crossing look like a valley.", "The sums count the calculated bands' states within 1.2 eV of the band edges, with BoltzTraP2's limit on the Fermi function's argument (fd._FD_XMAX) set to 60. For the second set, our script finds the mean squared velocity at each energy in bins of 0.005 meV, on up to eight randomly shifted k-meshes.", "BoltzTraP2 interpolated the bands from 529 k-points that symmetry leaves distinct, and misses further points near the edges by about 1 meV. The crystal's lattice planes lie up to 11.4 Å apart, so each k-point near a band edge was put on a line of 16 across the zone, at right angles to those planes. As a check, the sums were repeated with lines of half as many, and with a Fourier series that is smoother from one line to the next, each time with other random shifts. That changes the given tables of Seebeck coefficients and conductivities by 2% or less, with a coefficient's size taken as at least 86 μV/K and at most 500.", "At 900 K and light doping, the undoped crystal's own electrons and holes shrink the second set's values. Those values then hang on the gap.", "The undoped values hang on the gap, and the coefficient above all on the assumption that electrons and holes have the same relaxation time. At 900 K they hold only for a perfect crystal, since a real one's defects can outnumber so few carriers. At 300 and 600 K so few carriers cross the gap that they aren't given.", "The highest power factor is sought among the dopings of 10¹⁷ to 10²¹ per cm³ that give the coefficient the carriers' own sign, and leave the Fermi level within 0.5 eV of the gap. At 300, 600 and 900 K it is still rising at one of those limits."]}, "run_times": {"this_property": ["r²SCAN+SOC single point with band energies, 2 runs (8 atoms, 128 k-points): 9 s (bands at 77 k-points) and 12 s (bands at 200 k-points) on 16 vCPUs (AMD EPYC).", "r²SCAN+SOC single point with band energies, 2 runs (8 atoms, 128 k-points, bands at 149 k-points): 31 to 70 s each on 4 vCPUs (Intel Xeon).", "BoltzTraP2, band interpolation and Boltzmann transport, 3 runs (8 atoms, 8 bands): from 20 s (281 irreducible k-points) to 36 s (529 irreducible k-points) on 4 vCPUs (AMD EPYC), summing to 78 s.", "BoltzTraP2, band interpolation and search for valleys (8 atoms, 8 bands, 237 irreducible k-points): 3 s on 4 vCPUs (AMD EPYC).", "Together these used 18 vCPU-minutes."]}}